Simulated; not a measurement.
{"formula": "Mg4PbSi", "space_group": "P4/mmm", "property": "band gap", "method": {"name": "HSE06, without phonons or spin–orbit coupling, but for the values that name the coupling", "program": "dft", "known_error": "In our tests HSE06 closed several narrow gaps, of up to 0.3 eV, and an optical one of 0.75 eV. A zero can also be false where the real crystal has a lower symmetry."}, "caution": "The crystal's structure or ground state is in some doubt; see the notes after the results.", "values": {"band_gap_eV": 0.0, "band_gap_with_spin_orbit_eV": 0.0}, "structure": {"cell": {"a": 4.641, "c": 6.623}, "sites": [["Mg", "4i", 0, 0.5, 0.2624], ["Pb", "1a", 0, 0, 0], ["Si", "1d", 0.5, 0.5, 0.5]], "relaxed_in": "r²SCAN", "starting_structure": "a calculated one from the Open Quantum Materials Database"}, "ground_state": {"method": "r²SCAN", "program": "dft", "energy_above_hull_meV_per_atom": 24, "band_gap_eV": 0.0, "band_gap_with_spin_orbit_eV": 0.0, "magnetic_order": "none"}, "notes_on_the_results": {"notes": ["The valence and conduction bands overlap, by at least 0.03 eV.", "When HSE06 is made self-consistent with spin–orbit coupling, any gap is still under 0.05 eV.", "The remaining notes are on the crystal's structure and ground state.", "The ground state's bands, in r²SCAN, touch or overlap only slightly, and that functional can close a real gap."]}, "run_times": {"this_property": ["HSE06 single point with band energies (6 atoms, 108 k-points, bands at 1 k-point): 11 s on 16 vCPUs (Intel Xeon).", "HSE06+SOC single point (6 atoms, 108 k-points): 62 s on 16 vCPUs (Intel Xeon).", "Together these used 19 vCPU-minutes."]}}